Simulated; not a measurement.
{"formula": "Ba3SrZn2W2O12", "space_group": "R3m", "property": "large polarons", "method": {"name": "r²SCAN, by Fröhlich's model and Feynman's solution of it, from the band masses, the Born charges and the vibrations at Γ", "program": "dft", "known_error": "In our tests on six simple semiconductors and halides, the electrons' coupling lay within 20% of the value that follows from measurements in five (listed by Devreese, arXiv:cond-mat/0004497) and was half of it in CuCl (whose measured phonon we took from memory), and holes, edges of d or f bands and compounds of Pb, Bi or Po weren't tested."}, "notes": ["Spin–orbit coupling is left out. Where an edge is made of the levels of W, other than s levels, it can change that carrier's mass severalfold, and the other values change with the mass.", "Masses are in electron masses, at the polar phonons' energy from each band edge, and α is the Fröhlich coupling. The model leaves out short-range forces, which can trap a carrier whatever its α.", "The remaining notes are on the crystal's structure and ground state.", "In a wide-gap oxide of Ti, V, Nb, Ta, Mo or W, the gap in r²SCAN is typically 0 to 15% below the measured edge of absorption, by our tests."], "values": {"electron_frohlich_coupling": 3.84, "electron_polaron_binding_meV": 253, "electron_polaron_mass_m_e": 4.3, "hole_frohlich_coupling": null, "hole_polaron_binding_meV": null, "hole_polaron_mass_m_e": null, "mean_longitudinal_polar_phonon_meV": 62}, "structure": {"cell": {"a": 5.716, "c": 27.984}, "sites": [["Ba", "3a", 0, 0, 0], ["Ba", "3a", 0, 0, 0.2499], ["Ba", "3a", 0, 0, 0.4997], ["Sr", "3a", 0, 0, 0.7498], ["Zn", "3a", 0, 0, 0.1246], ["Zn", "3a", 0, 0, 0.6251], ["W", "3a", 0, 0, 0.3756], ["W", "3a", 0, 0, 0.8739], ["O", "9b", 0.1576, 0.8424, 0.8339], ["O", "9b", 0.1599, 0.8401, 0.3362], ["O", "9b", 0.1745, 0.8255, 0.0816], ["O", "9b", 0.1748, 0.8252, 0.5806]], "relaxed_in": "r²SCAN", "starting_structure": "a calculated one from the Materials Project"}, "ground_state": {"method": "r²SCAN", "program": "dft", "energy_above_hull_meV_per_atom": 6, "magnetic_order": "none"}, "notes_on_the_results": {"notes": ["ε∞ is 4.52 and ε₀ is 35.5, and 1/ε∞ − 1/ε₀, as a mean over directions, is 0.193. The longitudinal polar modes that screen most lie between 28 and 89 meV. One mean stands for them only roughly.", "Electrons: the conductivity mass is 1.6, and α uses ⟨√m⟩² = 1.7. Summed over the polar modes, α is 3.84, and with a mean phonon of 62 meV the length √(ħ/2mω) is 6.0 Å. The polaron is bound by 253 meV, and its mass is 4.3. By direction and band, the masses run from about 1.2 to 4.0 or more, so one mass stands for them only roughly. So heavy a carrier, with so short a length, may really be a small polaron, which this model doesn't describe.", "Holes: the conductivity mass is 0.81, and α uses ⟨√m⟩² = 1.1. Summed over the polar modes, α is 3.14, and with a mean phonon of 62 meV the length √(ħ/2mω) is 7.3 Å. The polaron is bound by 205 meV, and its mass is 2.1. With the band's anisotropy, the coupling is taken to add to the polaron's mass as α = 4.12 would in a round band. By direction and band, the masses run from about 0.44 to 13 or more, so one mass stands for them only roughly. None of these numbers for the holes counts as a value, since in r²SCAN another valley, or a flat stretch of the band, lies within 0.05 eV of their edge, and the model leaves that out."]}, "run_times": {"this_property": ["r²SCAN DFPT Γ-point phonons, permittivity and Born charges with their ground state (20 atoms, 32 k-points, further k-points of its own for the field's response): 41 s on 16 vCPUs (AMD EPYC).", "r²SCAN single point with band energies, 2 runs (20 atoms, 32 k-points): 19 s (bands at 98 k-points) and 29 s (bands at 197 k-points) on 16 vCPUs (AMD EPYC).", "r²SCAN single point with band energies, 3 runs (20 atoms, 32 k-points): from 7 s (bands at 1 k-point) to 19 s (bands at 29 k-points) on 4 vCPUs (AMD EPYC), summing to 35 s.", "Together these used 26 vCPU-minutes."]}}